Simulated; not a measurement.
{"formula": "PtAgZn2", "space_group": "Fm-3m", "property": "plasma frequency and Fermi velocity", "method": {"name": "r²SCAN", "program": "The DFT code and BoltzTraP2 26.3.1", "known_error": "In our tests on 28 metals, its plasma frequencies missed the measured ones by 13% in the median and were mostly too high, most of all in the magnets Fe and FeSn, at 1.7 and 2.6 times the measured."}, "notes": ["BoltzTraP2 interpolated the bands from 120 irreducible k-points. The sums over the Fermi surface are at 300 K, without spin–orbit coupling. The plasma frequency is Drude's, unscreened. All electrons are taken to have one mean free path λ, which isn't calculated. Correlations that make electrons heavier are left out."], "structure": {"cell": {"a": 6.179}, "sites": [["Pt", "4a", 0, 0, 0], ["Ag", "4b", 0.5, 0.5, 0.5], ["Zn", "8c", 0.25, 0.25, 0.25]], "relaxed_in": "r²SCAN", "starting_structure": "a calculated one from the Alexandria database"}, "values": {"plasma_frequency_eV": 8.59, "rms_fermi_velocity_1e5_m_per_s": 12.1, "resistivity_times_mean_free_path_1e-16_ohm_m2": 8.25}, "ground_state": {"method": "r²SCAN", "program": "dft", "energy_above_hull_meV_per_atom": 38, "magnetic_order": "none"}, "notes_on_the_results": {"notes": ["On their own k-mesh, these sums have 0.28 states per eV and atom at the Fermi level."]}, "run_times": {"this_property": ["r²SCAN single point with band energies, 3 runs (4 atoms, 9×9×9 k-mesh): from 6 s (bands at 56 k-points) to 8 s (bands at 320 k-points) on 4 vCPUs (AMD EPYC), summing to 21 s.", "BoltzTraP2, band interpolation and Boltzmann transport, 2 runs (4 atoms, 3 bands): 7 s (56 irreducible k-points) and 7 s (120 irreducible k-points) on 4 vCPUs (Intel Xeon).", "Together these used 2.3 vCPU-minutes."]}}